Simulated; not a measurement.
{"material": "amorphous B₅₀N₃₀Si₁₄H₆ at 2.748 g/cm³", "family": "covalent amorphous films", "design": {"base": "B", "second": "Si", "second_percent": 14, "third": "N", "third_percent": 30, "fourth": "H", "fourth_percent": 6, "packing": 96}, "nominal_atomic_percent": {"B": 50.0, "H": 6.0, "N": 30.0, "Si": 14.0}, "method": "One cell of this glass, which learned potentials quenched from the melt and DFT then relaxed. One cell's values scatter about the glass's. Springs hindered gas molecules from forming while it was hot, and where there is Si they also hinder any O from bonding to C or H. The density is an input. So fast a quench leaves far more dangling bonds than a real film has, and the composition may really crystallise or unmix. VASP then calculated the cells in r²SCAN+rVV10 at one k-point, without spin. A cell counts as relaxed if no force is over 0.15 eV/Å. A learned potential proposes how the ions follow a strain or a field, and directions in which it slides are pinned. That can leave one cell's modulus a fifth too high. The moduli are Voigt's averages, an upper bound. Neighbours are counted within 0.4 Å of the sum of their covalent radii but not across four-membered rings, and their means are over the atoms other than hydrogen. The mean bond length averages each kind of bond's median, and leaves out bonds to hydrogen. The formation energy is from the elements' crystals and molecules, whose runs had their own cutoff and k-meshes, with no correction. The electrons' responses are plain r²SCAN's. The spectrum is of independent electrons on a finer mesh, with the empty bands raised by HSE06's shift. The index is at 633 nm, from ε∞ in a finite field, with that spectrum's dispersion. A defect's absorption can pull a cell's index below √ε∞.", "check_against_measurements": {"summary": "Against measurements on deposited films, at their measured densities, this method's mean error, and its root-mean-square error in a change, were: Young's modulus 15% high and 31% (9 cases, and 4 with no value); index 31% high and 76% (10 cases, and 7 with no value); dielectric constant κ 4% low and 23% (13 cases, and 1 with no value). Over amorphous materials of all sorts, they were 1% high and 2% for 50 bond lengths, and 1% high and 13% for 53 coordination numbers. The index did no better than predicting no change. No formation energy or thermal conductivity was compared.", "properties": {"Young's modulus": {"bar": "missed, with an error in a change of 31%, against a bar of 22% and 143% for predicting no change", "least_change_taken_as_resolved": "37%"}, "dielectric constant κ": {"bar": "missed, with an error in a change of 23%, against a bar of 15% and 40% for predicting no change", "least_change_taken_as_resolved": "27%"}, "mean bond length": {"bar": "missed, with an error in a change of 2.7% among films, against a bar of 2% and 22% for predicting no change", "least_change_taken_as_resolved": "4%"}, "mean coordination number": {"bar": "missed, with an error in a change of 13% (15% among films), against a bar of 10% and 69% for predicting no change", "least_change_taken_as_resolved": "17%"}}, "failed": {"refractive index": "an error in a change of 76%, against a bar of 3.5% and 18% for predicting no change"}}, "atoms_in_the_cell": {"B": 53, "H": 7, "N": 32, "Si": 15}, "density_g_per_cm3": 2.748, "youngs_modulus_gpa": 297.774, "mean_coordination": 4.19, "mean_bond_length_angstrom": 1.719, "formation_energy_ev_per_atom": -0.352, "pressure_gpa": 4.365, "refractive_index": 2.685, "bulk_modulus_gpa": 186.372, "shear_modulus_gpa": 120.683, "electronic_dielectric_constant": 8.251, "hse06_gap_between_levels_at_gamma_ev": 1.079, "failures": ["It gave no ions' response. The learned potential, which proposes the ions' moves, kept sliding into other minima."], "structure_from_the_learned_potential": {"cubic_cell_side_angstrom": 9.568, "positions_angstrom": {"B": [[4.088, 2.781, 8.375], [0.023, 4.869, 1.999], [0.4, 0.374, 0.354], [1.652, 8.795, 0.687], [9.151, 3.953, 4.409], [7.659, 8.053, 1.079], [8.752, 8.978, 6.728], [7.624, 6.002, 5.453], [1.961, 4.103, 5.293], [3.745, 6.717, 3.941], [0.95, 7.191, 0.72], [2.712, 6.561, 8.325], [2.034, 5.821, 0.256], [8.402, 2.768, 2.858], [6.969, 0.232, 5.104], [7.61, 7.206, 2.544], [8.19, 4.85, 7.785], [8.609, 1.803, 6.498], [5.987, 5.733, 7.361], [6.45, 7.707, 3.681], [8.902, 0.603, 1.692], [0.232, 1.736, 9.02], [2.31, 2.278, 0.463], [8.114, 0.064, 8.17], [6.933, 3.055, 5.147], [1.152, 9.063, 6.745], [0.086, 6.73, 8.133], [1.668, 7.557, 7.442], [6.879, 9.384, 9.43], [6.769, 4.756, 0.168], [8.848, 7.296, 0.102], [1.19, 0.398, 1.865], [8.668, 5.966, 3.09], [7.265, 6.47, 0.622], [0.138, 7.648, 6.636], [1.536, 5.891, 1.963], [5.502, 3.329, 3.469], [3.116, 5.087, 1.505], [2.899, 0.466, 2.294], [8.557, 9.082, 0.206], [2.856, 5.379, 3.219], [6.144, 7.782, 0.29], [3.759, 7.159, 5.546], [5.928, 6.169, 9.124], [0.708, 2.893, 5.405], [4.594, 0.841, 0.219], [0.286, 0.443, 4.454], [2.434, 1.051, 4.968], [1.878, 6.879, 3.495], [2.643, 6.377, 6.56], [6.577, 1.698, 1.594], [2.696, 3.017, 6.424], [4.598, 5.666, 2.78]], "H": [[1.081, 0.446, 7.486], [3.289, 3.919, 1.354], [1.038, 5.07, 6.825], [8.523, 7.306, 8.405], [0.303, 2.386, 6.483], [6.084, 6.824, 8.045], [5.869, 4.139, 0.671]], "N": [[7.986, 1.738, 1.953], [8.545, 1.563, 8.059], [0.123, 9.482, 2.941], [1.088, 2.848, 9.333], [2.132, 1.758, 1.907], [7.546, 2.753, 6.377], [4.888, 7.192, 3.009], [7.597, 3.983, 8.809], [8.816, 5.516, 4.572], [5.655, 4.703, 2.979], [7.336, 5.425, 6.761], [2.537, 4.094, 3.921], [1.161, 1.818, 4.436], [3.622, 2.063, 9.511], [4.213, 0.119, 1.641], [0.099, 3.589, 2.883], [3.329, 0.366, 3.796], [8.527, 0.461, 5.481], [3.247, 1.765, 5.985], [5.508, 3.058, 4.938], [5.352, 2.509, 7.751], [4.342, 9.478, 8.543], [5.979, 0.563, 6.131], [1.51, 9.386, 5.305], [6.123, 1.041, 0.406], [9.526, 5.249, 8.096], [7.869, 3.219, 4.09], [3.272, 3.698, 7.562], [1.635, 5.357, 6.003], [6.34, 9.282, 3.855], [6.735, 7.031, 4.997], [5.561, 2.166, 2.616]], "Si": [[0.586, 4.523, 0.026], [2.867, 8.612, 8.736], [5.047, 0.613, 3.169], [0.658, 6.515, 5.095], [4.078, 5.231, 7.338], [5.521, 7.334, 6.215], [7.164, 5.129, 2.161], [0.26, 7.626, 2.526], [4.965, 1.945, 6.147], [4.028, 6.292, 0.169], [5.82, 9.107, 7.614], [4.613, 7.986, 1.462], [2.702, 8.371, 4.541], [7.036, 2.62, 8.014], [1.63, 2.882, 3.14]]}}, "structure_relaxed_by_dft": {"cubic_cell_side_angstrom": 9.568, "positions_angstrom": {"B": [[4.065, 2.765, 8.343], [9.381, 4.735, 1.967], [0.407, 0.396, 0.359], [1.676, 8.839, 0.665], [9.182, 3.94, 4.426], [7.684, 8.035, 1.103], [8.778, 8.996, 6.755], [7.65, 6.0, 5.445], [1.877, 4.145, 5.262], [3.856, 6.689, 3.962], [0.917, 7.246, 0.757], [2.676, 6.582, 8.337], [1.98, 5.857, 0.293], [8.389, 2.75, 2.876], [6.947, 0.22, 5.068], [7.701, 7.162, 2.544], [8.158, 4.828, 7.769], [8.522, 1.747, 6.523], [5.969, 5.705, 7.304], [6.545, 7.706, 3.671], [8.905, 0.619, 1.673], [0.219, 1.747, 9.039], [2.303, 2.297, 0.462], [8.077, 0.06, 8.185], [6.93, 3.069, 5.17], [1.213, 9.049, 6.753], [0.013, 6.73, 8.072], [1.705, 7.558, 7.406], [6.889, 9.4, 9.446], [6.737, 4.792, 0.16], [8.843, 7.264, 0.075], [1.179, 0.447, 1.854], [8.777, 5.948, 3.096], [7.282, 6.478, 0.605], [0.145, 7.645, 6.639], [1.462, 6.036, 2.004], [5.499, 3.327, 3.469], [3.058, 5.089, 1.554], [2.897, 0.426, 2.237], [8.563, 9.073, 0.218], [2.836, 5.419, 3.266], [6.187, 7.829, 0.259], [3.833, 7.135, 5.553], [5.876, 6.189, 9.138], [0.781, 2.856, 5.468], [4.6, 0.866, 0.187], [0.313, 0.443, 4.471], [2.454, 1.028, 4.939], [1.862, 6.92, 3.536], [2.657, 6.38, 6.571], [6.573, 1.749, 1.574], [2.635, 2.938, 6.459], [4.573, 5.627, 2.702]], "H": [[1.015, 0.449, 7.447], [3.149, 3.897, 1.443], [1.032, 5.08, 6.869], [8.467, 7.327, 8.426], [0.374, 2.377, 6.528], [6.038, 6.79, 7.992], [5.866, 4.154, 0.713]], "N": [[7.981, 1.756, 1.946], [8.542, 1.556, 8.082], [0.129, 9.511, 2.961], [1.082, 2.864, 9.34], [2.14, 1.749, 1.902], [7.521, 2.729, 6.407], [4.93, 7.162, 2.975], [7.553, 3.99, 8.814], [8.859, 5.48, 4.569], [5.688, 4.71, 3.003], [7.345, 5.393, 6.72], [2.526, 4.107, 3.974], [1.181, 1.812, 4.443], [3.616, 2.084, 9.504], [4.237, 0.116, 1.611], [0.117, 3.559, 2.891], [3.339, 0.374, 3.761], [8.543, 0.46, 5.514], [3.239, 1.753, 5.96], [5.511, 3.06, 4.928], [5.323, 2.492, 7.717], [4.378, 9.489, 8.516], [5.965, 0.527, 6.085], [1.547, 9.366, 5.302], [6.136, 1.099, 0.377], [9.489, 5.243, 8.095], [7.903, 3.195, 4.134], [3.228, 3.69, 7.525], [1.632, 5.343, 6.039], [6.376, 9.292, 3.793], [6.818, 7.088, 5.013], [5.557, 2.185, 2.604]], "Si": [[0.557, 4.536, 0.026], [2.9, 8.621, 8.699], [5.059, 0.615, 3.142], [0.678, 6.533, 5.115], [4.074, 5.231, 7.303], [5.587, 7.333, 6.235], [7.194, 5.106, 2.158], [0.241, 7.71, 2.535], [4.975, 1.92, 6.118], [3.971, 6.276, 0.202], [5.891, 9.109, 7.632], [4.68, 7.984, 1.424], [2.758, 8.356, 4.544], [7.002, 2.592, 8.068], [1.663, 2.867, 3.135]]}}, "run_times": ["melt and quenches on learned NEPs in LAMMPS, and an anneal on PET-MAD-S 1.6, 6 runs (102 to 107 atoms): 5,019 to 6,619 s each on 4 vCPUs (AMD EPYC).", "r²SCAN+rVV10 relaxation in VASP, 6 runs (102 to 107 atoms): 607 to 1,612 s each on 16 vCPUs (AMD EPYC).", "r²SCAN response to a field in VASP, 4 runs (102 to 107 atoms): 777 to 1,302 s each on 16 vCPUs (AMD EPYC).", "r²SCAN+rVV10 force constants in VASP, 3 runs (102 to 105 atoms): 652 to 979 s each on 16 vCPUs (AMD EPYC).", "r²SCAN+rVV10 elastic constants in VASP, 6 runs (102 to 107 atoms): 498 to 1,426 s each on 16 vCPUs (AMD EPYC, Intel Xeon).", "HSE06 levels in VASP, 4 runs (102 to 107 atoms): 45 to 70 s each on 16 vCPUs (AMD EPYC, Intel Xeon).", "r²SCAN optical spectrum in VASP, 4 runs (102 to 107 atoms): 193 to 351 s each on 16 vCPUs (AMD EPYC, Intel Xeon).", "r²SCAN+rVV10 force constants in VASP, with no result: 715 s on 16 vCPUs (AMD EPYC)."]}